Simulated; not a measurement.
{"formula": "PdO2", "space_group": "P4_2/mnm", "property": "surface energy and work function", "of": {"face": "(0 0 1)", "termination": "PdO2, with PdO2 at 1.57 Å beneath it as cut"}, "method": {"name": "r²SCAN on a slab", "program": "dft", "known_error": "In our r²SCAN tests on four faces of Fe and Ni, work functions were 0.25 to 1.0 eV too low, and Fe's mean surface energy matched measurement; other magnets' are untested."}, "notes": ["The slab was started in the crystal's magnetic order, and no other was tried at the face.", "The surface stress is rough: in our test on one face of a metal, it went from 0.8 to 1.9 N/m with the mesh and the thickness.", "The cut breaks 19.6 Pd–O (1.99 Å) bonds per nm², for the two new faces together.", "The slab is bare and stoichiometric. A learned potential (PET-OMat) chose its cut and starting positions, from which r²SCAN relaxed it, with its middle held. A reconstruction may have been missed, and no other thickness was tried.", "The remaining notes are on the crystal's structure and ground state.", "A real form can lie above another if it is made at high pressure or temperature. DFT can also misrank two forms, as r²SCAN puts rutile above anatase, and hcp Co above bcc.", "Without a U, r²SCAN can turn an insulating oxide or halide with moments into a metal.", "r²SCAN can give a metal moments that are too large, or that the real one lacks, and can choose the wrong order."], "caution": "Some of these results are doubtful; see the notes after them.", "values": {"surface_energy_J_per_m2": 1.91, "work_function_eV": 5.82, "tensile_surface_stress_averaged_over_directions_N_per_m": 1.1, "outer_atoms_move_out_from_slab_middle_A": {"Pd": -0.07, "O": 0.04}}, "structure": {"cell": {"a": 4.52, "c": 3.14}, "sites": [["Pd", "2a", 0, 0, 0], ["O", "4f", 0.3082, 0.3082, 0]], "relaxed_in": "r²SCAN", "starting_structure": "a calculated one from the Materials Project", "slab": {"atoms": 24, "thickness_A": 12.6, "surface_cell": {"a": 4.52, "b": 4.52, "gamma": 90.0}}}, "ground_state": {"method": "r²SCAN", "program": "dft", "energy_above_hull_meV_per_atom": 47, "magnetic_order": "ferromagnetic", "kind_of_order_is_decided_in_this_method": false}, "notes_on_the_results": {"notes": ["Relaxed in a learned potential, the crystal itself gains a little by distorting, which may have lowered this surface energy by up to 0.10 J/m².", "Another cut of this face gives 1.84 J/m².", "The remaining notes are on the crystal's structure and ground state.", "The crystal lies 47 meV per atom above another structure of this formula, one built by analogy with a form of PtO₂, in space group Pnnm.", "The magnetic order is undecided, since the lowest states are too close to rank with confidence."]}, "run_times": {"this_property": ["The learned potential PET-OMat, first guess at the structure, which DFT may not use (6 atoms): 10 s on 4 vCPUs (Intel Xeon).", "The learned potential PET-OMat, screening and relaxations of candidate slabs, 4 runs (at most 96 atoms): from 42 s (1 face) to 6.9 min (13 faces) on 16 vCPUs, summing to 11 min.", "r²SCAN relaxation in a fixed cell, 4 runs (spin-polarised, cell with vacuum): from 24 s (24 atoms, 64 k-points, 5 steps) to 3.3 min (48 atoms, 36 k-points, 6 steps) on 16 vCPUs (AMD EPYC), summing to 6.1 min.", "r²SCAN single point, 12 runs (spin-polarised): from 11 s (6 atoms, 3,024 k-points) to 3.3 min (48 atoms, 72 k-points, cell with vacuum) on 16 vCPUs (AMD EPYC), summing to 10 min.", "Together these used 7.2 vCPU-hours.", "These runs were for 4 cuts of its faces together."]}}